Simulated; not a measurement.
{"title": "The residual resistivity of Co (hcp) with C between the sites, 12.0 for each 100 of all its sites", "composition, at.%": {"Co": 89.3, "C": 10.7}, "the perfect crystal": "Co (hcp), P6_3/mmc (194)", "series": ["The residual resistivity of Co (hcp) with C between the sites", "The residual resistivity of Co (hcp) with defects, about 12 for each 100 of all the crystal's sites", "The residual resistivity of conductors with C between the sites, about 12 for each 100 of all the crystal's sites"], "method": "The Kubo–Greenwood formula, summed by our own script on the levels and velocities of plane-wave PAW DFT in VASP 6.6.1, in PBEsol, r²SCAN and LDA, all on structures that PBEsol relaxed at 520 eV on 2×2×2 k-points. Each method has one self-consistent run on each cell, on 8 other inequivalent k-points, at 400 eV, with a Gaussian smearing of 0.1 eV and the PBE PAW datasets C and Co. The moments are collinear and began parallel, but were free to turn over, and no other magnetic order was tried. Each spin's resistivity is fitted alone, and the two are combined in parallel, as if no spin flipped. PBEsol comes first, since r²SCAN tends to overestimate metals' moments. A periodic cell conducts perfectly by itself, so each one's conductivity, as a mean over directions, was summed with an added scattering rate η of 0.1 to 0.5 eV (a Lorentzian's half width), and fitted to 1/(ρ + aη) + cη. The result is the cells' mean ρ, and the extrapolation is our own. The atoms are at rest, so it leaves out phonons, as well as grain boundaries, surfaces, spin–orbit coupling and localisation beyond the cell.", "structures found by": "Three supercells of different shapes each had 192 Co sites. In each, 23 C atoms were put at random, but at least 2.45 Å apart, on images of one place. That place is the lowest that the learned potential PET-MAD found for a lone one, by relaxing it from 4 holes and points between neighbours. Each cell was shaken and relaxed on PET-MAD, and PBEsol then relaxed its atoms and its cell. The disorder is frozen in, and wasn't annealed. We didn't calculate whether the crystal would hold so much, or would hold it in this form, so a real film may instead have other defects, clusters or a second phase.", "our tests": "We compared about 680 of our results with about 3 defects for each 100 sites, in PBEsol, with the dilute limit by another method and program, which they needn't match exactly. In hosts with ample carriers, about 530 defects with no spin gave a median of 0.99 times that limit, with four fifths between 0.78 and 1.22 times, and all between 0.3 and 2.5. Another 70 weak scatterers, whose limit is under 5 µΩ·cm, gave 0.8 to 2.3 times, and 34 that were run with spin 0.2 to 1.9. In semimetals and other hosts with few carriers, 46 gave 0.1 to 3.3 times. That leaves out the cases that we call unresolved and ten whose guests lay in another place, and no larger amount was compared. The functionals share these errors, so their spread is no bound on them.", "lab check": "This method narrowly passed its lab check on crystals. r²SCAN (or PBEsol, for three with moments) was off by a factor of 1.32 on average, where our limit for passing is 1.35, against the measured residual resistivities of 21 crystals with 2 to 26% of vacancies or solutes. It gave 0.6 to 1.3 times the measured value, but 3.5 times for one nitride whose perfect crystal is unstable. It put in the right order all ten pairs that differ only in amount, and whose measured values differ by over 20%. None had interstitials or exchanged atoms, and none was of NiAl, TiN, Ru, Mo, Rh or Ir.", "doubts": ["Its moments began parallel, and its electrons' spins never flip. Unaligned moments or spin–orbit coupling could raise the value. r²SCAN tends to overestimate metals' moments.", "Some of these results are doubtful; see the notes after them."], "results": {"PBEsol": {"the residual resistivity, in µΩ·cm": 46.6, "the same from each cell alone, µΩ·cm": [45.9, 47.4, 46.5], "the same from η of 0.2 to 0.6 eV, µΩ·cm": 49.3, "the same for each spin alone, along the starting moments and against them, as a mean over the cells with spin, µΩ·cm": [75, 120], "the same for the perfect crystal, which should give zero, µΩ·cm": 0.3, "the perfect crystal's for each spin alone, µΩ·cm": [0.3, 3.0], "states at the Fermi level, per eV and atom": 0.92, "the perfect crystal's states there": 0.84, "mean and largest size of an atom's moment, μB": [1.22, 1.76], "each cell's net moment and the sum of its atoms' moments' sizes, μB": [[259.4, 262.4], [259.6, 262.6], [258.8, 261.7]]}, "r²SCAN": {"the residual resistivity, in µΩ·cm": 66.7, "the same from each cell alone, µΩ·cm": [70.2, 65.2, 64.6], "the same from η of 0.2 to 0.6 eV, µΩ·cm": 68.5, "the same for each spin alone, along the starting moments and against them, as a mean over the cells with spin, µΩ·cm": [120, 160], "the same for the perfect crystal, which should give zero, µΩ·cm": 0.0, "the perfect crystal's for each spin alone, µΩ·cm": [0.0, 4.3], "states at the Fermi level, per eV and atom": 0.76, "the perfect crystal's states there": 0.76, "mean and largest size of an atom's moment, μB": [1.46, 2.0], "each cell's net moment and the sum of its atoms' moments' sizes, μB": [[310.6, 314.2], [311.4, 315.0], [310.5, 314.1]]}, "LDA": {"the residual resistivity, in µΩ·cm": 41.7, "the same from each cell alone, µΩ·cm": [42.7, 41.0, 41.4], "the same from η of 0.2 to 0.6 eV, µΩ·cm": 45.1, "the same for each spin alone, along the starting moments and against them, as a mean over the cells with spin, µΩ·cm": [65, 120], "the same for the perfect crystal, which should give zero, µΩ·cm": 0.6, "the perfect crystal's for each spin alone, µΩ·cm": [0.8, 2.5], "states at the Fermi level, per eV and atom": 0.97, "the perfect crystal's states there": 0.88, "mean and largest size of an atom's moment, μB": [1.15, 1.68], "each cell's net moment and the sum of its atoms' moments' sizes, μB": [[244.5, 247.1], [244.6, 247.3], [244.0, 246.6]]}}, "the methods' range, as % of their mean": 48, "the resistivity over the number of defects for each 100 of all the sites, µΩ·cm": {"PBEsol": 3.9, "r²SCAN": 5.6, "LDA": 3.5}, "each element's rough share of the states at the Fermi level within the atoms' spheres, in PBEsol, %": {"Co": 99, "C": 1}, "the relaxed cells, in PBEsol": {"density, g/cm³": 9.04, "the perfect crystal's density, g/cm³": 9.47, "swelling over the perfect crystal with as many sites, % by volume (unsure by 0.5 points or more)": 7.3, "a guest's mean number of host atoms within 1.25 times its distance from the second nearest": {"Co": 6.0}, "the largest principal strain of any cell against the perfect crystal, at equal volumes, % (unsure by up to 2 points)": 0.4, "rms move of the atoms from their sites, Å": 0.09, "shortest and typical distance from an atom of the first element to the nearest of the second, Å": {"C–C": [2.54, 2.7], "C–Co": [1.79, 1.82], "Co–Co": [2.34, 2.41]}}, "the first cell": {"vectors, Å": [[11.283, 2.17, 4.083], [5.009, -0.02, -12.22], [-2.516, 13.035, 0.017]], "atoms, Å": [["C", 10.04, 4.31, -6.1], ["C", 11.26, 2.17, 2.01], ["C", 7.52, 4.22, -10.17], ["C", 8.85, 6.49, -2.03], ["C", 11.32, 6.41, 0.05], ["C", 5.03, 4.22, -6.1], ["C", 1.28, 6.57, -0.01], ["C", 6.28, 10.83, -8.13], ["C", 9.98, 13.12, -6.09], ["C", 6.2, 6.5, -2.02], ["C", 4.96, 13.11, -8.15], ["C", 3.71, 6.59, -6.09], ["C", 8.84, 6.55, -10.17], ["C", -0.1, 4.35, -0.01], ["C", 11.33, 10.79, -6.08], ["C", 5.0, 13.03, -4.04], ["C", 6.25, 6.51, -8.16], ["C", 8.76, 10.84, -4.02], ["C", 9.94, 8.79, 0.09], ["C", 3.75, 10.89, -0.01], ["C", 12.39, 8.69, -2.02], ["C", 6.27, 10.9, 2.09], ["C", 1.29, 2.05, -0.01], ["Co", 4.91, 1.35, -11.17], ["Co", 6.16, 0.72, -9.22], ["Co", 1.38, 3.54, -3.03], ["Co", 2.63, 2.86, -1.07], ["Co", 6.19, 3.51, -11.19], ["Co", 7.54, 2.76, -9.1], ["Co", 4.9, 5.84, -11.18], ["Co", 6.18, 4.96, -9.14], ["Co", 3.72, 8.01, -11.2], ["Co", 4.94, 7.29, -9.21], ["Co", 3.7, 3.52, -7.2], ["Co", 5.0, 2.78, -5.0], ["Co", 3.79, 3.58, -3.04], ["Co", 5.07, 2.85, -1.03], ["Co", 3.86, 3.55, 0.96], ["Co", 10.06, 2.85, -9.17], ["Co", 2.45, 5.75, -7.23], ["Co", 3.72, 5.01, -5.03], ["Co", 2.54, 5.79, -3.03], ["Co", 3.79, 5.0, -1.05], ["Co", 2.58, 5.75, 0.99], ["Co", 8.87, 5.0, -9.12], ["Co", 1.26, 8.03, -3.0], ["Co", 2.56, 7.28, -1.11], ["Co", 6.22, 8.07, -11.21], ["Co", 7.54, 7.36, -9.14], ["Co", -0.01, 10.16, -3.04], ["Co", 1.22, 9.45, -1.04], ["Co", 5.0, 10.13, -11.22], ["Co", 6.22, 9.37, -9.21], ["Co", 3.73, 12.24, -11.2], ["Co", 4.94, 11.57, -9.22], ["Co", 6.32, 3.49, -7.14], ["Co", 7.52, 2.89, -5.02], ["Co", 6.28, 3.56, -3.02], ["Co", 7.54, 2.88, -0.99], ["Co", 6.28, 3.59, 1.03], ["Co", 12.53, 2.89, -9.21], ["Co", 4.95, 5.75, -7.13], ["Co", 6.33, 5.04, -5.05], ["Co", 4.95, 5.73, -3.08], ["Co", 6.28, 4.96, -0.97], ["Co", 5.12, 5.76, 0.98], ["Co", 11.32, 5.04, -9.17], ["Co", 3.72, 8.07, -7.17], ["Co", 5.03, 7.31, -5.02], ["Co", 3.73, 8.01, -3.07], ["Co", 4.95, 7.31, -0.97], ["Co", 3.77, 8.05, 0.99], ["Co", 10.1, 7.28, -9.08], ["Co", 2.5, 10.15, -7.09], ["Co", 3.73, 9.45, -5.05], ["Co", 2.47, 10.15, -3.06], ["Co", 3.73, 9.39, -1.11], ["Co", 2.46, 10.12, 1.05], ["Co", 8.77, 9.41, -9.13], ["Co", 1.23, 12.3, -7.09], ["Co", 2.46, 11.58, -5.08], ["Co", 1.23, 12.3, -3.06], ["Co", 2.42, 11.62, -1.06], ["Co", 1.24, 12.31, 1.0], ["Co", 7.57, 11.6, -9.22], ["Co", 2.57, 1.42, -3.11], ["Co", 3.82, 0.7, -1.05], ["Co", 7.62, 1.32, -11.18], ["Co", 6.35, 13.77, -9.19], ["Co", 8.73, 3.54, -7.13], ["Co", 10.02, 2.83, -5.0], ["Co", 8.78, 3.57, -3.02], ["Co", 10.03, 2.88, -1.03], ["Co", 8.75, 3.61, 1.03], ["Co", 9.94, 2.9, 3.09], ["Co", 7.58, 5.76, -7.08], ["Co", 8.72, 5.07, -5.06], ["Co", 7.52, 5.71, -3.07], ["Co", 8.79, 4.96, -0.96], ["Co", 7.53, 5.77, 1.07], ["Co", 8.73, 5.03, 3.07], ["Co", 6.27, 8.0, -7.04], ["Co", 7.5, 7.23, -5.08], ["Co", 6.24, 8.04, -3.07], ["Co", 7.5, 7.26, -0.94], ["Co", 6.28, 7.95, 1.05], ["Co", 7.49, 7.23, 3.11], ["Co", 4.95, 10.09, -7.07], ["Co", 6.24, 9.41, -5.06], ["Co", 4.99, 10.12, -3.05], ["Co", 6.27, 9.42, -1.0], ["Co", 5.01, 10.07, 1.03], ["Co", 11.3, 9.33, -9.09], ["Co", 3.66, 12.29, -7.08], ["Co", 4.99, 11.52, -5.09], ["Co", 3.68, 12.27, -3.01], ["Co", 5.09, 11.62, -1.05], ["Co", 3.75, 12.41, 1.04], ["Co", 9.96, 11.62, -9.1], ["Co", 4.96, 1.4, -7.13], ["Co", 6.19, 0.73, -5.11], ["Co", 5.0, 1.41, -3.02], ["Co", 3.77, 13.78, -1.0], ["Co", 5.05, 1.44, 0.99], ["Co", 8.77, 13.77, -9.17], ["Co", 11.33, 3.58, -7.2], ["Co", 12.55, 2.89, -5.06], ["Co", 11.3, 3.56, -3.06], ["Co", 12.55, 2.87, -1.04], ["Co", 11.29, 3.64, 0.92], ["Co", 1.38, 0.62, -1.08], ["Co", 10.05, 5.84, -7.13], ["Co", 11.37, 5.06, -5.07], ["Co", 10.08, 5.7, -3.13], ["Co", 11.34, 4.96, -1.1], ["Co", 9.95, 5.71, 1.08], ["Co", -0.04, 2.85, -1.07], ["Co", 8.78, 7.97, -7.09], ["Co", 10.0, 7.23, -5.12], ["Co", 8.78, 8.0, -3.11], ["Co", 10.07, 7.29, -0.97], ["Co", 8.65, 7.96, 1.13], ["Co", 9.89, 7.25, 3.03], ["Co", 7.57, 10.09, -7.06], ["Co", 8.75, 9.32, -5.1], ["Co", 7.41, 10.12, -2.99], ["Co", 8.69, 9.51, -1.04], ["Co", 7.54, 10.13, 1.01], ["Co", 8.79, 9.42, 3.1], ["Co", 6.28, 12.34, -7.06], ["Co", 7.46, 11.6, -5.08], ["Co", 6.31, 12.3, -2.97], ["Co", 7.52, 11.62, -0.97], ["Co", 6.29, 12.4, 1.0], ["Co", 7.61, 11.64, 3.11], ["Co", 7.53, 1.48, -7.01], ["Co", 6.32, 13.8, -5.07], ["Co", 7.52, 1.5, -2.98], ["Co", 6.27, 13.77, -1.01], ["Co", 7.53, 1.46, 1.03], ["Co", 6.25, 13.79, 3.06], ["Co", 13.76, 3.59, -7.12], ["Co", 3.73, 0.7, -9.14], ["Co", 13.78, 3.57, -3.05], ["Co", 3.75, 0.7, -5.1], ["Co", 12.55, 5.78, -7.13], ["Co", 13.77, 5.01, -5.09], ["Co", 12.56, 5.71, -3.08], ["Co", 2.53, 2.81, -5.11], ["Co", 11.29, 7.92, -7.09], ["Co", 12.53, 7.18, -5.13], ["Co", 11.25, 7.84, -3.16], ["Co", 1.33, 4.98, -5.1], ["Co", 11.32, 7.99, 1.09], ["Co", 1.32, 5.04, -1.07], ["Co", 9.98, 10.06, -7.15], ["Co", 11.3, 9.27, -5.06], ["Co", 10.07, 10.1, -2.97], ["Co", 11.27, 9.59, -0.91], ["Co", 9.99, 10.27, 1.15], ["Co", -0.07, 7.34, -1.02], ["Co", 8.7, 12.32, -7.15], ["Co", 10.07, 11.61, -5.03], ["Co", 8.77, 12.37, -2.93], ["Co", 10.02, 11.67, -0.98], ["Co", 8.79, 12.33, 1.03], ["Co", -1.26, 9.47, -0.98], ["Co", 10.04, 1.44, -7.15], ["Co", 8.71, 13.83, -4.99], ["Co", 7.53, 14.49, -2.96], ["Co", 8.76, 13.77, -0.99], ["Co", 7.44, 14.47, 0.97], ["Co", 8.76, 13.72, 3.13], ["Co", 14.93, 5.74, -7.05], ["Co", 4.95, 2.82, -9.14], ["Co", 13.74, 7.96, -7.11], ["Co", 3.68, 5.02, -9.2], ["Co", 12.62, 10.09, -7.16], ["Co", 2.52, 7.23, -9.18], ["Co", 12.5, 10.21, -3.07], ["Co", 2.44, 7.32, -4.98], ["Co", 11.32, 12.33, -7.15], ["Co", 12.62, 11.61, -5.02], ["Co", 11.32, 12.34, -2.98], ["Co", 1.25, 9.48, -5.05], ["Co", 10.02, 14.55, -7.2], ["Co", 11.32, 13.81, -4.99], ["Co", 10.02, 14.47, -3.0], ["Co", 0.0, 11.59, -5.09], ["Co", 10.07, 14.43, 0.95], ["Co", 0.02, 11.56, -1.01], ["Co", 13.8, 12.32, -7.08], ["Co", 3.72, 9.43, -9.19], ["Co", 12.52, 14.48, -7.09], ["Co", 2.46, 11.57, -9.15]]}, "notes_on_the_results": {"doubts": ["The methods differ by over 30%."]}, "run_times": ["relaxations with the learned potential PET-MAD, and not DFT, 5 runs (57 to 215 atoms): 31 to 40 s each on 4 vCPUs (AMD EPYC).", "PBEsol test for moments, in VASP, 4 runs (192 to 215 atoms): 2,437 to 5,313 s each on 32 vCPUs (AMD EPYC).", "PBEsol relaxation, in VASP, 5 runs (192 to 215 atoms): 1,416 to 15,435 s each on 32 vCPUs (AMD EPYC).", "single point with optical matrix elements, in VASP, with no result as it ran out of memory, 9 runs: 8,591 to 16,494 s each on 32 vCPUs (AMD EPYC, Intel Xeon).", "r²SCAN single point with optical matrix elements, in VASP, 6 runs (192 to 215 atoms): 5,878 to 13,406 s each on 32 vCPUs (AMD EPYC, Intel Xeon).", "PBEsol single point with optical matrix elements, in VASP, 6 runs (192 to 215 atoms): 4,151 to 12,377 s each on 32 vCPUs (AMD EPYC, Intel Xeon).", "LDA single point with optical matrix elements, in VASP, 6 runs (192 to 215 atoms): 5,958 to 12,549 s each on 32 vCPUs (AMD EPYC, Intel Xeon)."]}